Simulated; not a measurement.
{"formula": "KVO2(SO4)·H2O", "space_group": "P2_12_12_1", "property": "electric field gradients and quadrupole couplings", "method": {"name": "r²SCAN", "program": "dft", "known_error": "In our tests on 74 crystals, 83 quadrupole couplings of various elements lay typically 10% from the measured ones, and within 25% four times in five, though small ones can be far off."}, "notes": ["The gradients are for atoms at rest. Vzz is the tensor's principal value of largest size. A coupling is the size of eQVzz/h, for the isotope's tabulated quadrupole moment Q (Stone, IAEA, INDC(NDS)-0833, 2021). A site's number counts its element's sites in the structure's order.", "Our tests had no ²H. Where water or a CH₃, NH₃ or NH₄ group turns, a measured coupling is an average, and can be far smaller.", "The remaining notes are on the crystal's structure and ground state.", "The gap in r²SCAN is typically 20 to 30% too narrow, by our tests."], "caution": "Some of these results are doubtful; see the notes after them.", "values": {"sites": {"K": {"Vzz_1e21_V_per_m2": 0.75, "asymmetry": 0.79, "isotope": "39K", "quadrupole_coupling_size_MHz": 1.09, "highest_NQR_line_MHz": 0.6}, "V": {"Vzz_1e21_V_per_m2": -4.05, "asymmetry": 0.54, "Vzz_axis": "at 31° to its shortest bond (to O)", "isotope": "51V", "quadrupole_coupling_size_MHz": 5.09, "highest_NQR_line_MHz": 1.06}, "H1": {"Vzz_1e21_V_per_m2": 3.57, "asymmetry": 0.13, "isotope": "2H", "quadrupole_coupling_size_MHz": 0.247, "highest_NQR_line_MHz": 0.193}, "H2": {"Vzz_1e21_V_per_m2": 3.93, "asymmetry": 0.12, "isotope": "2H", "quadrupole_coupling_size_MHz": 0.271, "highest_NQR_line_MHz": 0.211}, "S": {"Vzz_1e21_V_per_m2": 2.98, "asymmetry": 0.98, "isotope": "33S", "quadrupole_coupling_size_MHz": 5.0, "highest_NQR_line_MHz": 2.87}, "O1": {"Vzz_1e21_V_per_m2": -14.5, "asymmetry": 0.74, "isotope": "17O", "quadrupole_coupling_size_MHz": 8.96, "highest_NQR_line_MHz": 2.47}, "O2": {"Vzz_1e21_V_per_m2": 13.1, "asymmetry": 0.15, "isotope": "17O", "quadrupole_coupling_size_MHz": 8.12, "highest_NQR_line_MHz": 2.42}, "O3": {"Vzz_1e21_V_per_m2": 14.2, "asymmetry": 0.2, "isotope": "17O", "quadrupole_coupling_size_MHz": 8.77, "highest_NQR_line_MHz": 2.61}, "O4": {"Vzz_1e21_V_per_m2": -4.28, "asymmetry": 0.83, "isotope": "17O", "quadrupole_coupling_size_MHz": 2.65, "highest_NQR_line_MHz": 0.721}, "O5": {"Vzz_1e21_V_per_m2": 14.5, "asymmetry": 0.06, "isotope": "17O", "quadrupole_coupling_size_MHz": 8.96, "highest_NQR_line_MHz": 2.69}, "O6": {"Vzz_1e21_V_per_m2": 2.32, "asymmetry": 0.8, "isotope": "17O", "quadrupole_coupling_size_MHz": 1.44, "highest_NQR_line_MHz": 0.393}, "O7": {"Vzz_1e21_V_per_m2": 12.9, "asymmetry": 0.1, "isotope": "17O", "quadrupole_coupling_size_MHz": 7.96, "highest_NQR_line_MHz": 2.38}}}, "structure": {"cell": {"a": 4.628, "b": 10.798, "c": 11.481}, "sites": [["K", "4a", 0.2057, 0.0932, 0.0904], ["V", "4a", 0.1695, 0.298, 0.403], ["H", "4a", 0.1397, 0.054, 0.3455], ["H", "4a", 0.1939, 0.5741, 0.1543], ["S", "4a", 0.1401, 0.1656, 0.7996], ["O", "4a", 0.0115, 0.6145, 0.1712], ["O", "4a", 0.0366, 0.0466, 0.8454], ["O", "4a", 0.104, 0.7363, 0.7569], ["O", "4a", 0.1191, 0.801, 0.9859], ["O", "4a", 0.1393, 0.8638, 0.2086], ["O", "4a", 0.1937, 0.5686, 0.9242], ["O", "4a", 0.2559, 0.2442, 0.8912]], "relaxed_in": "r²SCAN", "starting_structure": "a calculated one from the Materials Project"}, "ground_state": {"method": "r²SCAN", "program": "dft", "energy_above_hull_meV_per_atom": 1, "magnetic_order": "none"}, "notes_on_the_results": {"notes": ["By Löwdin's projections, V's d orbitals hold 3.19 electrons, and dxy + dx²−y² − (dxz + dyz)/2 − dz² is −0.21, with z along the axis of Vzz. These counts move charge from anions to cations, so they compare only between sites with like neighbours, and to about 0.03 electron. A positive imbalance makes Vzz more positive, but uneven p orbitals, which aren't counted, often outweigh it.", "Where the asymmetry is near 1, Vzz's sign and axis say little."]}, "run_times": {"this_property": ["r²SCAN single point with electric field gradients (48 atoms, 72 k-points): 24 s on 16 vCPUs (AMD EPYC).", "r²SCAN single point (48 atoms, 72 k-points): 41 s on 16 vCPUs (AMD EPYC).", "Together these used 17 vCPU-minutes."]}}